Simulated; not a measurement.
{"formula": "Mn(SeO4)2", "space_group": "C2/m", "property": "band gap and magnetic moments under pressure", "method": {"name": "r²SCAN+rVV10, from cells of slightly less and more volume with the shape and atoms relaxed, at 0 K", "program": "dft", "known_error": "In our tests of r²SCAN on nine mostly stiff crystals without moments, the gap's dE/d ln V was on average 1.0 eV from the measured one and its dE/dP 7 meV per GPa, though a soft crystal's error per GPa can be many times that, and those tests say nothing of a magnet's slopes."}, "notes": ["Its molecules, chains or layers are only weakly bound to one another, so the modulus, and any slope per GPa, is rough.", "The remaining notes are on the crystal's structure and ground state.", "Without a U, the gap in r²SCAN+rVV10 of a compound with moments on an open d shell can be several times too narrow.", "r²SCAN+rVV10 can choose the wrong magnetic order, or give one to a crystal that really has none."], "caution": "Some of these results are doubtful; see the notes after them.", "structure": {"cell": {"a": 9.315, "b": 6.88, "c": 4.669, "beta": 99.77}, "sites": [["Mn", "2a", 0, 0, 0], ["Se", "4i", 0.2017, 0, 0.6599], ["O", "4i", 0.1675, 0, 0.2967], ["O", "4i", 0.373, 0, 0.7568], ["O", "8j", 0.1035, 0.1778, 0.7924]], "relaxed_in": "r²SCAN+rVV10", "starting_structure": "a calculated one from the Alexandria database"}, "values": {"gap_slope_with_pressure_meV_per_GPa": -13.0, "gap_slope_with_log_volume_eV": 0.22, "least_direct_gap_slope_with_log_volume_eV": 0.02, "log_moment_slope_with_log_volume": 0.05, "hydrostatic_bulk_modulus_GPa": 16.8}, "ground_state": {"method": "r²SCAN+rVV10", "program": "dft", "energy_above_hull_meV_per_atom": 172, "band_gap_eV": 2.28, "magnetic_order": "antiferromagnetic"}, "notes_on_the_results": {"notes": ["With 2% less and more volume (steps of 0.02 in ln V), and the shape and atoms relaxed, in the same magnetic order, the pressure changes by +0.38 and −0.29 GPa, which is a bulk modulus of 16.8 GPa. Each 1% of volume changes a by 0.27%, b by 0.69% and c by 0.03%, and the angles too.", "The r²SCAN+rVV10 gap changes by −5 meV when squeezed and by +4 meV when stretched, so dE/d ln V is 0.22 eV and dE/dP is −13.0 meV per GPa.", "The least direct gap changes by 0 meV when squeezed and by 0 meV when stretched, so its dE/d ln V is 0.02 eV and its dE/dP is −1.0 meV per GPa.", "The integral of the spin density's size, which is 0.31 μB per atom, changes by −0.10% when squeezed and by +0.09% when stretched, so d ln m/d ln V is 0.05.", "A slope of under 1 eV in the volume is within the method's error, so even its sign is unsure.", "The remaining notes are on the crystal's structure and ground state.", "The crystal's relaxation moved far from the starting structure."]}, "run_times": {"this_property": ["r²SCAN+rVV10 relaxation in a fixed cell, 9 runs (22 atoms, 144 k-points, spin-polarised): from 16 s (1 step) to 39 s (5 steps) on 16 vCPUs (AMD EPYC), summing to 3.9 min.", "r²SCAN+rVV10 single point with band energies, 3 runs (22 atoms, 144 k-points, spin-polarised): from 15 s (bands at 44 k-points) to 24 s (bands at 56 k-points) on 16 vCPUs (AMD EPYC), summing to 57 s.", "Together these used 78 vCPU-minutes."]}}